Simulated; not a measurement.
{"formula": "CaRh2Si", "space_group": "P6_3/mmc", "property": "orbital make-up of the electronic states", "method": {"name": "r²SCAN, with Löwdin's projections of the states", "program": "our DFT code", "known_error": "In our tests on 61 crystals, our DFT code and VASP agreed within 0.05 eV on a centre and 1 point on a share nine times in ten, but another choice of orbitals often changes a share by 10 to 60% of itself, and typically moves a centre by 0.1 eV, or by 0.3 for an early metal's d and 0.7 for a metal's p."}, "notes": ["Our DFT code projects the states on free atoms' orbitals, made orthogonal by Löwdin's method, and our own script averages over energy, so counts and shares are approximate.", "A shell's centre is the mean energy of the middle 80% of its filled states, over all its element's atoms, and its marks are the means around their 10% and 90% points. Its count includes its share of the bonds, so a formally empty shell has one too.", "Energies are from the Fermi level, and states are counted down to −12 eV, or −17 for Si 3p. A shell may have gaps between its marks, so its centre is a mean and needn't be a level. Weight in a distant band can pull a mark far out, and the centre too.", "Densities of states are of both spins, and are converged to about 5%, except beside narrow peaks and in dips. Those at the Fermi level are averaged over about 0.1 eV, so beside a steep edge they take in its tail.", "The rest of the states lies in shells that aren't named, such as most elements' outer s, or in no orbital, as between the atoms. Most metals' empty p shells aren't projected on, so their neighbours' counts and shares take in part of that weight.", "The empty d shell of Ca is projected on for the shares, and not for the counts.", "The d shell of Ca is wide enough to take in part of the neighbours' states, so its weight at the Fermi level can be too high."], "structure": {"cell": {"a": 5.595, "c": 14.753}, "sites": [["Ca", "2c", "1/3", "2/3", 0.25], ["Ca", "4f", "1/3", "2/3", 0.0402], ["Rh", "12k", 0.1651, 0.3302, 0.6326], ["Si", "2a", 0, 0, 0], ["Si", "2b", 0, 0, 0.25], ["Si", "2d", "1/3", "2/3", 0.75]], "relaxed_in": "r²SCAN", "starting_structure": "a calculated one from the Open Quantum Materials Database"}, "values": {"filled_shells": {"Rh 4d": {"electrons_per_atom": 8.6, "centre_eV": -2.52, "lower_mark_eV": -4.7, "upper_mark_eV": -1.0}, "Si 3p": {"electrons_per_atom": 2.8, "centre_eV": -3.98, "lower_mark_eV": -5.7, "upper_mark_eV": -1.1}}, "states_at_the_fermi_level_per_eV_per_atom": 0.48, "mean_states_per_eV_per_atom_in_ranges_from_the_fermi_level": {"−1.5 to 0 eV": 0.89, "−0.3 to 0 eV": 0.44, "0 to 0.3 eV": 0.44, "0 to 1.5 eV": 0.36}, "shares_at_the_fermi_level_percent": {"Rh 4d": 49, "Si 3p": 22, "Ca 3d": 11, "the rest": 17}, "states_at_the_fermi_level_per_eV_per_atom_of_its_element": {"Ca 3d": 0.22, "Rh 4d": 0.47, "Si 3p": 0.42}}, "ground_state": {"method": "r²SCAN", "program": "our DFT code", "energy_above_hull_meV_per_atom": 0, "magnetic_order": "none"}, "notes_on_the_results": {"notes": ["Within 1.5 eV of the Fermi level the density of states, per eV and atom and averaged over about 0.1 eV, is highest (1.52) at −1.45 eV. Within 1.5 eV of the Fermi level it is lowest (0.16) at +0.95 eV."]}, "run_times": {"this_property": ["Our DFT code, r²SCAN single point with density of states, 2 runs (24 atoms, 192 k-points, 980-point k-mesh for the density of states): 27 to 47 s each on 16 vCPUs (AMD EPYC).", "Of these, the runs added for the analysis of the shells (methods run: r²SCAN) used 7.2 vCPU-minutes.", "Of these, the runs added for the analysis of the Fermi level (methods run: r²SCAN) used 13 vCPU-minutes.", "A calculation may also rest on runs that weren't added for it."]}}